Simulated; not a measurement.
{"formula": "Ba2PtAuAs2", "space_group": "P-6m2", "property": "relaxed structure and formation energy", "method": {"name": "r²SCAN+rVV10", "program": "our DFT code"}, "notes": ["A learned potential took the relaxation's first steps, and DFT finished it. No distortion of lower symmetry was looked for, except any that an order of spins or orbitals brings, so the crystal may be unstable against one.", "The values with spin–orbit coupling rest on a further run, with no atom moved. All the others leave it out. In our tests on six compounds, our DFT code and VASP differed by 0.01 eV per atom on average in the coupling's effect on the formation energy.", "The hull is built from a list of measured and predicted phases of these elements, in the same method. Most of those were relaxed by a learned potential and then loosely by DFT, which in a few left the potential's cell as it was.", "In our tests the cohesive energies of 22 transition metals missed by 0.4 eV per atom on average, and a compound carries its elements' errors in proportion.", "The states at the Fermi level are averaged over about 0.1 eV.", "A label such as As1 counts that element's sites, in the structure's order.", "The formation energy is relative to bcc Ba, fcc Pt, fcc Au and grey As.", "Our list of phases has no other structure of this formula, so none was compared."], "structure": {"cell": {"a": 4.41, "c": 9.38}, "sites": [["Ba", "2g", 0, 0, 0.2422], ["Pt", "1c", "1/3", "2/3", 0], ["Au", "1f", "2/3", "1/3", 0.5], ["As", "1d", "1/3", "2/3", 0.5], ["As", "1e", "2/3", "1/3", 0]], "relaxed_in": "r²SCAN+rVV10", "before_relaxation": {"source": "a calculated one from the Open Quantum Materials Database", "space_group": "P-6m2", "cell": {"a": 4.466, "c": 9.466}, "sites": [["Ba", "2g", 0, 0, 0.2405], ["Pt", "1c", "1/3", "2/3", 0], ["Au", "1f", "2/3", "1/3", 0.5], ["As", "1d", "1/3", "2/3", 0.5], ["As", "1e", "2/3", "1/3", 0]]}}, "values": {"formation_energy_eV_per_atom": -1.102, "energy_above_hull_meV_per_atom": 12, "cohesive_energy_eV_per_atom": 4.52, "band_gap_eV": 0.0, "states_at_fermi_level_per_eV_per_atom": 0.26, "unenhanced_sommerfeld_coefficient_mJ_per_K2_per_mol_of_atoms": 0.61, "density_g_per_cm3": 8.58, "volume_Å3_per_atom": 26.32, "magnetic_order": "none", "formation_energy_with_spin_orbit_eV_per_atom": -1.089, "band_gap_with_spin_orbit_eV": 0.0, "dimensions_of_bonding": 3, "is_polar": false, "nearest_neighbours_Å": {"Au–As": 2.55, "Pt–As": 2.55, "Ba–Pt": 3.41}, "neighbours": {"Ba": "3 Pt at 3.41 Å, 6 As (3 at 3.41 and 3 at 3.51 Å) and 3 Au at 3.51 Å [BaAs₆ octahedron, angles 78 to 101°]", "Pt": "3 As at 2.55 Å and 6 Ba at 3.41 Å [PtAs₃ trigonal plane]", "Au": "3 As at 2.55 Å and 6 Ba at 3.51 Å [AuAs₃ trigonal plane]", "As1": "3 Au at 2.55 Å and 6 Ba at 3.51 Å [AsAu₃Ba₆ tricapped trigonal prism]", "As2": "3 Pt at 2.55 Å and 6 Ba at 3.41 Å [AsPt₃Ba₆ tricapped trigonal prism]"}, "lowest_mixture_of_other_formulas": [{"formula": "BaAuAs", "space_group": "P6_3/mmc", "share_of_atoms": 0.5, "formation_energy_eV_per_atom": -1.08, "structure_is_from": "the Materials Project"}, {"formula": "BaPtAs", "space_group": "P2_13", "share_of_atoms": 0.5, "formation_energy_eV_per_atom": -1.148, "structure_is_from": "the Materials Project"}], "energy_above_that_mixture_meV_per_atom": 12}, "notes_on_the_results": {"notes": ["Through its 6 As, Ba shares faces with 2 Ba, edges with 6 Ba, 3 Pt and 3 Au, and corners with 12 Ba (Ba–As–Ba 136 to 137°), 3 Pt and 3 Au. Through its 3 As, Pt shares edges with 6 Ba, and corners with 6 Ba and 6 Pt (Pt–As–Pt 120°). Through its 3 As, Au shares edges with 6 Ba, and corners with 6 Ba and 6 Au (Au–As–Au 120°).", "No lower state came from starting with parallel or opposed spins."], "on_the_method": {"known_error": "On compounds with a large volume per atom in our tests, it missed measured formation enthalpies by 0.06 eV per atom and volumes by 1.7% on average. Its competing phases and elements may have used any of our builds. Put on one zero, their energies agreed within 0.13 meV per atom in nine of ten, but about one magnetic run in fifty ended in another state."}}, "run_times": {"relaxation_and_ground_state": ["The learned potential PET-MAD, first guess at the structure, which DFT may not use (6 atoms): 11 s on 4 vCPUs (Intel Xeon).", "Our DFT code, r²SCAN+rVV10 single point, 7 runs: from 10 s (6 atoms, 256 k-points, light settings) to 26 s (12 atoms, 128 k-points, spin-polarised, light settings) on 4 vCPUs (AMD EPYC), summing to 2.0 min.", "Our DFT code, r²SCAN+rVV10 single point, 2 runs (12 atoms, 128 k-points, spin-polarised, light settings): 16 s each on 16 vCPUs (AMD EPYC).", "Our DFT code, r²SCAN+rVV10 relaxation (6 atoms, 324 k-points, 5 steps): 23 s on 4 vCPUs (AMD EPYC).", "Our DFT code, r²SCAN+rVV10 single point with band energies (6 atoms, 405 k-points, bands at 128 k-points): 25 s on 4 vCPUs (AMD EPYC).", "Our DFT code, r²SCAN+rVV10 single point with density of states (6 atoms, 147 k-points, 1,176-point k-mesh for the density of states): 18 s on 4 vCPUs (AMD EPYC).", "Our DFT code, r²SCAN+rVV10+SOC single point with density of states (6 atoms, 147 k-points, 1,176-point k-mesh for the density of states): 18 s on 16 vCPUs (AMD EPYC).", "Together these used 26 vCPU-minutes."]}}